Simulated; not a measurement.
{"formula": "Y4GaGeTe2", "space_group": "P2/m", "property": "electric field gradients and quadrupole couplings", "method": {"name": "r²SCAN+rVV10", "program": "dft", "known_error": "In our tests on 74 crystals, 83 quadrupole couplings of various elements lay typically 10% from the measured ones, and within 25% four times in five, though small ones can be far off."}, "notes": ["The gradients are for atoms at rest. Vzz is the tensor's principal value of largest size. A coupling is the size of eQVzz/h, for the isotope's tabulated quadrupole moment Q (Stone, IAEA, INDC(NDS)-0833, 2021). A site's number counts its element's sites in the structure's order.", "Spin–orbit coupling is left out, which can move the gradients at and beside Te. In our tests it moved some heavy elements' by next to nothing, and Bi's in Bi₂Se₃ by over half."], "caution": "Some of these results are doubtful; see the notes after them.", "structure": {"cell": {"a": 7.259, "b": 4.165, "c": 7.626, "beta": 108.27}, "sites": [["Y", "2m", 0.2609, 0, 0.7771], ["Y", "2n", 0.2452, 0.5, 0.2289], ["Ga", "1a", 0, 0, 0], ["Ge", "1e", 0.5, 0.5, 0], ["Te", "1f", 0, 0.5, 0.5], ["Te", "1g", 0.5, 0, 0.5]], "relaxed_in": "r²SCAN+rVV10", "starting_structure": "a calculated one from the Alexandria database"}, "values": {"sites": {"Y1": {"Vzz_1e21_V_per_m2": 0.62, "asymmetry": 0.12}, "Y2": {"Vzz_1e21_V_per_m2": -0.91, "asymmetry": 0.07}, "Ga": {"Vzz_1e21_V_per_m2": -7.26, "asymmetry": 0.87, "Vzz_axis": "at 56° to its shortest bond (to Y)", "isotope": "69Ga", "quadrupole_coupling_size_MHz": 30.0, "highest_NQR_line_MHz": 16.8}, "Ge": {"Vzz_1e21_V_per_m2": 3.27, "asymmetry": 0.26, "isotope": "73Ge", "quadrupole_coupling_size_MHz": 15.5, "highest_NQR_line_MHz": 2.57}, "Te1": {"Vzz_1e21_V_per_m2": 1.54, "asymmetry": 0.89}, "Te2": {"Vzz_1e21_V_per_m2": 1.14, "asymmetry": 0.0}}}, "ground_state": {"method": "r²SCAN+rVV10", "program": "dft", "energy_above_hull_meV_per_atom": 84, "magnetic_order": "none"}, "notes_on_the_results": {"notes": ["By Löwdin's projections, Ga's p orbital along the axis of Vzz holds 1.01 electrons, and the two across it 0.82 each on average. These counts move charge from anions to cations, so they compare only between sites with like neighbours, and to about 0.03 electron. In our tests an imbalance of under 0.2 electron followed the gradient poorly.", "At Y1, Y2, Ge, Te1 and Te2, a coarser mesh of k-points may change the gradient by up to a quarter, or by 0.04 × 10²¹ V/m² where it is small.", "Where the asymmetry is near 1, Vzz's sign and axis say little."]}, "run_times": {"this_property": ["r²SCAN+rVV10 single point with electric field gradients, 2 runs (8 atoms): 20 s (864 k-points) and 30 s (1,760 k-points) on 16 vCPUs (AMD EPYC).", "r²SCAN+rVV10 single point (8 atoms, 384 k-points): 16 s on 16 vCPUs (AMD EPYC).", "Together these used 18 vCPU-minutes."]}}